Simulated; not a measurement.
{"what": "The least recoil energy that knocks Br off a surface, as in sputtering and in the ion step of plasma atomic layer etching", "surface": "bare Al(110), then modified (added Br: 2 in the cell, or 2.2 per nm²)", "kick": "It's given to the Br atom, along the outward normal.", "series": "Other records change the material, its ending, the modifier, its coverage, the kicked atoms or the angle.", "method": "Born–Oppenheimer molecular dynamics in plane-wave PAW DFT, with r²SCAN in VASP, a cutoff of 400 eV and no dipole correction. It has a shifted 2×2 mesh, Gaussian smearing of 0.2 eV, whose free energy it follows, and the PAW files Al and Br.", "search": "The kicked atoms are given one common velocity, and the rest start still, at 0 K. Velocity Verlet moves them on VASP's forces, with no thermostat and a time step that keeps each move under about 0.1 Å. As bonds stretch, the electrons are solved again from spin-polarised starts, and a lower state is taken. A trial near the threshold then goes back to about where that state became the lower. The energy that it still gains is added to the outward motion of the kicked atoms and their ligands. A trial ends once the leading atom has turned back, or has come clear, with whatever it carries, by 2.5 Å more than the covalent radii's sum and at least 4 Å, or by 0.8 Å less once it's over the whole slab and pulled by under 0.2 eV/Å. One that does neither in 1.6 ps or 700 steps, or that nears the slab's next image, counts as not leaving. One that is clear counts as leaving if it has energy to spare. That is its kinetic energy along the normal, less the binding that remains and the numerical drift of the total energy, of which a hot molecule, or one with atoms that weren't kicked, is charged only its rise's share. The binding comes from the slab and the fragment calculated apart, each neutral and as it stands. Kicks are tried until one that takes it off and one that doesn't lie within 6%. That assumes that a stronger kick never does less, which can fail where the atom runs into others or can take them with it. Where that seemed likely, a weaker kick was tried too.", "limits": "This is one site and one direction, and counts only the first flight. What leaves is taken to be neutral, and the electrons stay in their lowest state that was found. Their total spin is free to change, which a real flight may be too quick for, and would then cost more. There are no vibrations, which would spread the threshold, and no spin–orbit coupling, which would lower it for a heavy open-shell atom. It isn't the ion energy at which sputtering begins, since an ion passes on only part of its energy, and that has to be turned outwards.", "check_against_measurements": "Three thresholds in r²SCAN were checked against electron-beam damage. A threshold's largest part is the energy to free an atom, which was checked by 24 elements' cohesive energies, without zero-point or spin–orbit terms. In r²SCAN those are a mean of 0.36 eV (6%) off, and the differences between elements 0.51 eV (25%), of which 94% have the right sign. The three thresholds meet the marks that were set beforehand, but those differences miss theirs, of 20%, so a comparison between elemental solids is rough. Its bonds to other elements weren't checked.", "slab": "Al₆₄Br₂, over 90 Å². The slab was cut from the bulk crystal, with 8 atomic layers. The lowest 3 are held at the bulk's places. The modified layer is the lowest, in r²SCAN+rVV10 in our DFT code, of those that learned potentials proposed after 6,599 trial structures. A plasma leaves a layer that is less ordered, and often thicker. Its lattice is r²SCAN+rVV10's, from our DFT code. Its free atoms were relaxed in r²SCAN in VASP, to a largest force of 0.03 eV/Å.", "threshold_in_r²SCAN": {"eV": 3.3, "between_eV": [3.172, 3.346], "found": "where the spare energy vanishes, by interpolation", "the_Br_leaves_just_above_it_as": "BrAl"}, "the_kicked_atoms": {"about": "In r²SCAN, before the kick. Bonds are judged by distance, up to 1.25 times the covalent radii's sum, but none is counted between a compound's cations, and only one for an H on a non-metal. Bader's charges scatter by about 0.1 e between like atoms.", "kicked_mass_Da": 79.9, "depth_of_the_Br_under_the_highest_atom_Å": 0.0, "bonds_to_the_rest_Å": {"Br–Al": [2.31]}, "Bader_charges_e": {"the_kicked_Br": -0.78, "mean_of_the_atoms_that_hold_it": {"Al": 0.67}}}, "frozen_removal_energy": {"about": "The energy to take the kicked atoms far away with every atom frozen, theirs and the slab's, as single points on the r²SCAN structure. The slab and the free atoms are each neutral, and each the lowest that a few starting spins led to. The other methods start from r²SCAN's electronic states, and only rVV10 has long-range dispersion. Nothing relaxes, so it's more than a desorption energy.", "eV": {"r²SCAN": 3.33, "r²SCAN+rVV10": 3.44, "PBEsol": 3.41, "RPBE": 2.95}, "the_methods": "agree that it costs energy", "spread_eV": 0.49, "spread_%_of_r²SCAN's": 14.8, "moments_in_r²SCAN_μB": {"free Br": 1, "the slab that is left": 0.0}}, "trials_in_r²SCAN": [{"kick_eV": 3.172, "outcome": "BrAl comes clear, but would fall back", "after_fs": 325, "steps_calculated": 88, "highest_rise_Å": 3.31, "kinetic_energy_along_the_normal_eV": 0.1, "binding_that_remains_eV": 0.15, "spare_eV": -0.06, "drift_of_the_total_energy_%_of_the_kick": 0.9}, {"kick_eV": 3.346, "outcome": "BrAl leaves", "after_fs": 318, "steps_calculated": 87, "highest_rise_Å": 3.57, "kinetic_energy_along_the_normal_eV": 0.17, "binding_that_remains_eV": 0.14, "spare_eV": 0.02, "drift_of_the_total_energy_%_of_the_kick": 0.5}, {"kick_eV": 4.311, "outcome": "BrAl leaves", "after_fs": 229, "steps_calculated": 68, "highest_rise_Å": 3.84, "kinetic_energy_along_the_normal_eV": 0.76, "binding_that_remains_eV": 0.14, "spare_eV": 0.61, "drift_of_the_total_energy_%_of_the_kick": 0.5}, {"kick_eV": 4.959, "outcome": "BrAl leaves", "after_fs": 159, "steps_calculated": 52, "highest_rise_Å": 3.08, "kinetic_energy_along_the_normal_eV": 1.17, "binding_that_remains_eV": 0.19, "spare_eV": 0.97, "drift_of_the_total_energy_%_of_the_kick": 0.3}], "the_slowest_flight_that_left": {"about": "In r²SCAN, after the kick of 3.346 eV. The rise, the kinetic energy and the pull are along the normal, for the centre of mass of the kicked atoms with any ligands that hung on them, less any that have broken away. Their moment is that within the PAW spheres, which hold only part of it.", "columns": ["fs", "rise_Å", "kinetic_energy_eV", "the_cell's_potential_energy_eV", "pull_back_eV_per_Å", "moment_μB"], "rows": [[21.57, 0.58, 2.54, 0.7, 1.9, 0.0], [40.65, 1.01, 1.72, 1.26, 1.92, 0.0], [71.81, 1.53, 0.69, 1.79, 2.05, 0.0], [124.84, 2.03, 0.87, 2.4, -3.7, 0.0], [156.0, 2.52, 0.75, 2.54, 1.91, 0.0], [239.95, 3.02, 0.47, 2.69, -3.72, 0.0], [290.59, 3.52, 0.09, 3.03, 1.97, 0.0]], "hardest_pull_eV_per_Å": 2.08, "at_a_rise_of_Å": 1.66, "as_BrAl_comes_clear": {"angle_from_the_normal_deg": 13, "kinetic_energy_of_its_sideways_motion_eV": 0.01, "kinetic_energy_of_its_rotation_and_vibration_eV": 0.69, "kinetic_energy_of_the_slab_eV": 0.11, "largest_move_of_an_atom_of_the_slab_Å": 0.19}}, "least_energy_of_a_particle_that_could_give_the_kick": {"about": "By the kinematics of one elastic head-on collision, from the r²SCAN threshold. They hold only for one direct hit from behind the atom, as by an electron that has crossed a thin foil, and aren't thresholds for a plasma's ions.", "an_ion_eV": {"He": 18.2, "Ne": 5.12, "Ar": 3.71, "Kr": 3.3, "Xe": 3.51}, "an_electron_keV": 109.0}, "tests_of_the_method": {"The frozen removal energy in r²SCAN on a shifted 3×4 mesh": {"eV": 3.26, "difference_eV": -0.07, "difference_%": -2.0}}, "structure": {"about": "In Å, with atoms counted from 0.", "cell": [[11.281, 0.0, 0.0], [0.0, 7.977, 0.0], [0.0, 0.0, 26.3]], "symbols": ["Al", "Al", "Al", "Al", "Al", "Al", "Al", "Al", "Al", "Al", "Al", "Al", "Al", "Al", "Al", "Al", "Al", "Al", "Al", "Al", "Al", "Al", "Al", "Al", "Al", "Al", "Al", "Al", "Al", "Al", "Al", "Al", "Al", "Al", "Al", "Al", "Al", "Al", "Al", "Al", "Al", "Al", "Al", "Al", "Al", "Al", "Al", "Al", "Al", "Al", "Al", "Al", "Al", "Al", "Al", "Al", "Al", "Al", "Al", "Al", "Al", "Al", "Al", "Al", "Br", "Br"], "positions": [[1.41, 1.994, 2.0], [1.41, 5.983, 2.0], [4.23, 1.994, 2.0], [4.23, 5.983, 2.0], [7.051, 1.994, 2.0], [7.051, 5.983, 2.0], [9.871, 1.994, 2.0], [9.871, 5.983, 2.0], [2.82, 3.988, 3.41], [2.82, 0.0, 3.41], [5.64, 3.988, 3.41], [5.64, 0.0, 3.41], [8.461, 3.988, 3.41], [8.461, 0.0, 3.41], [0.0, 3.988, 3.41], [0.0, 0.0, 3.41], [4.23, 5.983, 4.82], [4.23, 1.994, 4.82], [7.051, 5.983, 4.82], [7.051, 1.994, 4.82], [9.871, 5.983, 4.82], [9.871, 1.994, 4.82], [1.41, 5.983, 4.82], [1.41, 1.994, 4.82], [5.635, -0.001, 6.256], [5.64, 3.988, 6.251], [8.457, 0.0, 6.242], [8.458, 3.988, 6.228], [0.004, 0.0, 6.228], [0.005, 3.988, 6.242], [2.823, -0.001, 6.251], [2.827, 3.988, 6.256], [7.043, 2.003, 7.725], [7.043, 5.972, 7.726], [9.872, 1.993, 7.709], [9.872, 5.982, 7.709], [1.419, 1.983, 7.724], [1.419, 5.992, 7.726], [4.232, 1.993, 7.744], [4.232, 5.981, 7.745], [8.453, 3.988, 9.114], [8.471, -0.002, 9.1], [-0.008, 3.988, 9.098], [0.011, -0.003, 9.113], [2.839, 3.988, 9.174], [2.806, -0.004, 9.143], [5.657, 3.989, 9.145], [5.626, -0.003, 9.174], [9.873, 5.981, 10.552], [9.873, 1.992, 10.55], [1.411, 5.946, 10.625], [1.407, 2.026, 10.615], [4.231, 5.98, 10.687], [4.232, 1.992, 10.676], [7.054, 6.015, 10.625], [7.056, 1.959, 10.618], [-0.004, -0.002, 11.859], [-0.054, 3.985, 11.858], [2.765, 0.002, 11.88], [2.82, 3.978, 12.042], [5.647, 0.003, 12.041], [5.699, 3.984, 11.883], [8.518, -0.001, 11.86], [8.47, 3.985, 11.86], [5.618, -7.957, 14.348], [2.797, -4.058, 14.349]], "held_atoms": [0, 1, 2, 3, 4, 5, 6, 7, 8, 9, 10, 11, 12, 13, 14, 15, 16, 17, 18, 19, 20, 21, 22, 23], "kicked_atoms": [64], "direction_of_the_kick": [0, 0, 1], "moves_of_over_0.2_Å_by_the_end_of_the_trial_at_3.346_eV": {"Al 60": [-0.58, 0.1, 3.55], "Br 64": [0.03, -0.01, 3.56]}}, "run_times": ["r²SCAN relaxation in VASP (66 atoms): 1,623 s on 32 vCPUs (AMD EPYC).", "single point in VASP (r²SCAN), 8 runs (64 to 66 atoms): 277 to 710 s each on 32 vCPUs (AMD EPYC, Intel Xeon).", "single points of a free atom or molecule in VASP, in several spin states (r²SCAN), 5 runs (1 to 2 atoms): 44 to 67 s each on 16 vCPUs (AMD EPYC, Intel Xeon).", "a leg of a r²SCAN trajectory in VASP, 4 runs (66 atoms): 3,620 to 6,226 s each on 32 vCPUs (AMD EPYC, Intel Xeon).", "single points in VASP (r²SCAN, r²SCAN+rVV10, PBEsol, RPBE), 2 runs (65 to 66 atoms): 180 to 246 s each on 32 vCPUs (Intel Xeon).", "single points of a free atom or molecule in VASP, in several spin states (r²SCAN, r²SCAN+rVV10, PBEsol, RPBE) (1 atoms): 83 s on 16 vCPUs (AMD EPYC).", "r²SCAN single point in VASP, with Bader's charges by critic2 (66 atoms): 216 s on 32 vCPUs (AMD EPYC)."]}